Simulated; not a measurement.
{"formula": "PbZrO3", "space_group": "R-3", "property": "surface energy and band edges", "of": {"face": "(0 0 0 1)", "termination": "Pb, with 3 O at 1.09 Å beneath it as cut"}, "method": {"name": "r²SCAN+rVV10 on a slab, with HSE06 for the band edges that are marked so", "program": "dft", "known_error": "In our tests on ten faces, ionisation energies were on average 0.4 eV off in HSE06 and 0.8 in r²SCAN, and up to 1.1 and 1.7 too low (MgO), and seven faces' affinities 0.3 and 0.4 eV off on average, and up to 0.9 and 1.2; the surface energy is untested."}, "notes": ["Layers, chains or molecules can stay where the learned potential left them, with forces under the limit, so the outer atoms' moves are unsure.", "The cut breaks no bond between nearest neighbours.", "The slab is bare and stoichiometric. A learned potential (PET-OMat) chose its cut and starting positions, from which r²SCAN+rVV10 relaxed it, with its middle held. A reconstruction may have been missed.", "The remaining notes are on the crystal's structure and ground state.", "The gap in r²SCAN+rVV10 is typically 20 to 30% too narrow, by our tests.", "With spin–orbit coupling a gap in r²SCAN+rVV10 is usually too narrow, so it needn't be nearer the real one than the gap without."], "caution": "The crystal's structure or ground state is in some doubt; see the notes after the results.", "values": {"surface_energy_J_per_m2": 0.18, "cleavage_energy_meV_per_A2": 22.0, "ionisation_energy_eV": 4.84, "electron_affinity_eV": 1.6, "ionisation_energy_hse06_eV": 5.12, "electron_affinity_hse06_eV": 1.26, "gap_at_face_eV": 3.24, "tensile_surface_stress_averaged_over_directions_N_per_m": 0.7, "outer_atoms_move_out_from_slab_middle_A": {"Pb": -0.01}}, "structure": {"cell": {"a": 5.561, "c": 18.403}, "sites": [["Pb", "6c", 0, 0, 0.1203], ["Zr", "6c", 0, 0, 0.3367], ["O", "18f", 0.0042, 0.3652, 0.939]], "relaxed_in": "r²SCAN+rVV10", "starting_structure": "a calculated one from the Alexandria database", "slab": {"atoms": 40, "thickness_A": 24.5, "surface_cell": {"a": 5.56, "b": 5.56, "gamma": 120.0}}}, "ground_state": {"method": "r²SCAN+rVV10", "program": "dft", "energy_above_hull_meV_per_atom": 89, "magnetic_order": "none"}, "notes_on_the_results": {"notes": ["The values leave out spin–orbit coupling, which takes the crystal's gap from 3.24 to 3.00 eV, and can move both band edges.", "The remaining notes are on the crystal's structure and ground state.", "Another structure of this formula, a measured one (COD 2003071) in space group Pbam, lies 63 meV per atom below the crystal."]}, "run_times": {"this_property": ["The learned potential PET-OMat, first guess at the structure, which DFT may not use (10 atoms): 12 s on 4 vCPUs (Intel Xeon).", "The learned potential PET-OMat, screening and relaxations of candidate slabs (at most 128 atoms, 14 faces): 4.4 min on 16 vCPUs (AMD EPYC).", "r²SCAN+rVV10 relaxation in a fixed cell, 2 runs (9 k-points, cell with vacuum): 8 s (40 atoms, 2 steps) and 11 s (30 atoms, 6 steps) on 16 vCPUs (AMD EPYC).", "r²SCAN+rVV10 single point, 3 runs: from 4 s (10 atoms, 4×4×4 k-mesh) to 17 s (30 atoms, 9 k-points, cell with vacuum) on 4 vCPUs (AMD EPYC), summing to 33 s.", "r²SCAN+rVV10 single point (40 atoms, 16 k-points, cell with vacuum): 8 s on 16 vCPUs (AMD EPYC).", "r²SCAN+rVV10 single point with band energies (40 atoms, 16 k-points, bands at 14 k-points, cell with vacuum): 17 s on 16 vCPUs (AMD EPYC).", "r²SCAN+rVV10 single point with band energies, 2 runs (10 atoms, bands at 1 k-point): 4 s (36 k-points) and 4 s (50 k-points) on 4 vCPUs (AMD EPYC).", "HSE06 single point with band energies (10 atoms, 36 k-points, bands at 4 k-points): 14 s on 16 vCPUs (AMD EPYC).", "HSE06 single point (30 atoms, 9 k-points, cell with vacuum): 24 s on 16 vCPUs (AMD EPYC).", "Together these used 96 vCPU-minutes."]}}